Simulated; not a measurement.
{"formula": "AgMo6Se6", "space_group": "C2/m", "property": "optical response and colour of a metal", "method": {"name": "r²SCAN+rVV10", "program": "dft", "known_error": "In our tests on 21 metals, its reflectance near 633 nm missed the measured one by 4 percentage points in the median, but by 19 to 28 in copper, TiN and AuAl₂, and in an earlier test by 38 in VN."}, "notes": ["The spectrum is that of independent particles, without local fields or spin–orbit coupling. The free electrons' damping isn't calculated, but taken as 0.1 eV. The transitions between bands are smeared by 0.1 eV, and their lifetimes, which would smooth peaks and dips, are left out.", "A reflectance is a flat surface's at normal incidence, and the colour is that of its mirror reflection in daylight. They and ε are means over polarisations. The film is free-standing and has that mean ε, and the sunlight is AM1.5G. The sphere is far smaller than the wavelength, and a value for a range is a mean over photon energy.", "The lowest plasmon is taken as the first energy at which ε₁ rises through zero with an ε₂ under 2, or under 5 if that zero is sharp. The strongest peak of energy loss can lie far higher. Over 8 eV ε₁ often grazes zero, so the plasmon can be many eV wide, and another zero could have counted. Its energy hasn't been tested against measurement."], "caution": "Some of these results are doubtful; see the notes after them.", "structure": {"cell": {"a": 16.422, "b": 4.457, "c": 8.58, "beta": 117.11}, "sites": [["Ag", "2a", 0, 0, 0], ["Mo", "4i", 0.1484, 0, 0.378], ["Mo", "4i", 0.2854, 0, 0.7001], ["Mo", "4i", 0.3194, 0, 0.4239], ["Se", "4i", 0.1174, 0, 0.6501], ["Se", "4i", 0.184, 0, 0.1046], ["Se", "4i", 0.455, 0, 0.7399]], "relaxed_in": "r²SCAN+rVV10", "starting_structure": "a guess, made by putting other elements into another crystal's structure, and relaxing or resizing it with learned potentials"}, "values": {"unscreened_plasma_energy_of_free_electrons_eV": 1.48, "least_unscreened_plasma_energy_over_polarisations_eV": 0.45, "polarisation_of_plasmon_and_onset": "in the direction in which the crystal conducts best", "lowest_plasmon_eV": 20.56, "interband_onset_eV": null, "reflectance_percent": {"450 nm": 45, "550 nm": 43, "633 nm": 41, "650 nm": 40}, "permittivity_at_633_nm": {"ε1": 19, "ε2": 8.2}, "interband_ε2": {"0.5 eV": 1.8, "0.75 eV": 2.1, "1 eV": 1.8, "1.25 eV": 1.8, "1.5 eV": 4.7, "2 eV": 8.6, "3 eV": 14, "5 eV": 13}, "colour_CIELAB": {"L*": 71, "a*": -1, "b*": -2, "C*": 3}, "sunlight_absorbed_by_an_opaque_piece_percent": 60, "daylight_through_a_10_nm_film_percent": 27, "width_of_hyperbolic_range_eV": 0.15, "absorption_of_a_small_sphere_in_water_um2_per_um3": {"400 to 700 nm": 5.9, "700 to 1350 nm": 1.3}, "mean_interband_ε2_from_800_to_2500_nm": 2.3}, "ground_state": {"method": "r²SCAN+rVV10", "program": "dft", "energy_above_hull_meV_per_atom": 70, "magnetic_order": "none"}, "notes_on_the_results": {"notes": ["The free electrons' plasma energy is 1.48 eV (2.4 along b, 0.7 at 15° from c and 0.4 at 42° from a). The plasmon is given for light polarised in the direction in which the crystal conducts best. That polarisation's ε₁ first rises through zero at 0.53 eV, but with an ε₂ of 5.7 that is too damped to count as a plasmon. The lowest zero that is sharp, or has little loss, is the plasmon at 20.56 eV.", "Up to 8 eV, the mean ε₂ of the transitions between bands has local peaks of 20 at 2.7 eV and 16 at 4.0 eV. For light polarised in the direction in which the crystal conducts best, the ε₂ of the transitions between bands is already over 1 at 0.3 eV, the lowest energy that is looked at, so no onset is given. A clear window, in which it stays under 1 just above the plasmon, is looked for only where the plasmon lies under 5 eV.", "At 633 nm, by axis, ε is 12 + 6.4i at 12° from a, 14 + 8.7i at 39° from c and 30 + 9.5i along b. Depending on the polarisation, the reflectance runs from 34 to 49%, a contrast of 15 points.", "Between 0.5 and 5 eV, a small sphere of it in water absorbs with its most prominent peak at 0.50 eV, where its cross-section for each volume is 3.1 μm² per μm³ and ε is −2.8 + 6.3i for the polarisation that absorbs most. By 5 eV that cross-section has risen further, to 40. The sphere's plasmon needs ε₁ near −3.5 and a small ε₂.", "From 0.3 eV, the lowest energy that is looked at, to 0.45 eV the crystal is hyperbolic: ε₁ is negative for one polarisation and positive for another, and in both larger in size than ε₂. The loss matters least at 0.30 eV, where ε is −40 + 22i along b and 14 + 4.6i at 43° from a. Its upper end is set by the negative ε₁, and just beyond it ε is −7.1 + 7.4i along b.", "Local fields would change ε most for light polarised perpendicular to its layers. Its free electrons move almost only along one direction. Such a metal often opens a gap by a Peierls distortion, which needs a larger cell or less symmetry than the relaxation allows."]}, "run_times": {"this_property": ["r²SCAN+rVV10 single point with independent-particle optics (13 atoms, 225 k-points, 210 bands, k·p interpolation between the k-points): 80 s on 16 vCPUs (AMD EPYC)."]}}